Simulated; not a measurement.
{"film": "amorphous Ga–Zn oxide (Ga:Zn = 5:1)", "defect": "a doubly ionised oxygen vacancy", "series": "Oxygen vacancies in whole cells of amorphous In–Ga–Zn oxides, from film to film", "method": "Plane-wave PAW DFT in our DFT code, at the one k-point (¼, ¼, ¼) and at the film's own fixed lattice. r²SCAN found the structures, with the middle of a smooth cutoff at 330 eV in the searches and then at 540 eV. HSE06, DD-PBE0 and HISS are single points at those structures, at 510 eV. DD-PBE0 has 1/ε∞ = 0.309 of exact exchange, by the film's calculated ε∞, and HISS is a double range-separated hybrid. An even number of electrons was relaxed without spin, and then tested for a lower magnetic state in r²SCAN, but not in the hybrids. \"HSE06, relaxed\" has each structure converged again in HSE06. The search alone was at the k-point (½, ½, ½). A site is named by the metals about its O in the perfect film. A vacancy's site is the O's place that is left over when all O are matched to those by the least movement. The vacancy was relaxed at every O, and again with each near O halfway into it. Further starts came from a learned potential, which relaxed nine hard shakes at every O, and annealed the 16 lowest sites for 16 ps at up to 900 K. The neutral vacancy was relaxed at every O and about the lowest ionised forms, with metals drawn together, but had no anneal of its own, which may raise the level. A neutral form counts only if it keeps its electrons, though one that gives them to the conduction band may lie lower. A minimum or a hop wasn't kept if its atoms that move over 0.5 Å (16 or more, for a neutral form) form a chain across the cell, and so join their own images. A glass can relax for good when it's disturbed. So at low or limiting minima the defect was undone and the film relaxed, and any gain of over 0.05 eV was added back there, and at each minimum that is nearer to that film than to the first. That test can miss a gain, so a low site may still owe some of its depth to one. It can also find a gain that a form hadn't taken, which puts that form too high. A vacancy's O was put back in its own place and in other holes, 24 of them for the lowest sites. A minimum's chain across the cell was counted from the first film. But once the search had ended, up to two refused minima of charge +2 were tested further, if they lay over 0.05 eV under the lowest and had no chain as counted from a film that had relaxed for good. Each was kept if it stayed that low after more tests for a gain, and also after allowing for its change against plain vacancies in a cell four times as large. A gain that those tests found was also added back at any kept minimum that is nearer to its film than to every earlier one. The table's energies are r²SCAN single points at 540 eV on the search's structures. An O's lowest minimum may also be one that the search for hops came upon, and the low sites were searched hardest. The cell's lowest were relaxed again at 540 eV. A linear fit of ours, of the hybrids' energies to interatomic distances, then picked any further minima of charge +2 that a hybrid might put under the lowest, and up to three of those were converged too. One was passed over if it lay in another relaxed film, or if its own or a neighbour's undoing showed a gain in r²SCAN, or by that fit one of over half its depth in a hybrid. No value is the fit's. A formation energy has the Fermi level at the same method's conduction edge, with the atoms at rest, counts O from ½O₂ and H from ½H₂, and has Kumagai and Oba's correction for a charge's images, as the mean over the cell's converged structures at that charge. The level is the Fermi level at which the lowest forms that were found at the two charges tie, wherever they lie in the cell. It's counted from that edge, so one in the gap is negative. Lengths, charges and harmonic wavenumbers are r²SCAN's. In, Ga and Zn count as bonded to O within 2.65, 2.35 and 2.5 Å, and to H within 2.45, 2.2 and 2.25. A bond to O is broken or made if it passes that by 0.15 Å on both sides.", "film's_making": "The film is modelled by 8 cubic, periodic and stoichiometric cells of 174 atoms, with no surface and no hydrogen of their own. A learned potential cooled each from a melt, at 10 K/ps from 1,900 to 700 K, at no pressure. r²SCAN relaxed the cells to zero pressure, though a cube keeps a shear stress of about 1 GPa, and aged them: it put a vacancy (neutral, and +2) or a proton at each O, or a hydride beside each metal atom, relaxed, undid that and relaxed again, and kept any form that was over 0.04 eV lower with no O–O or metal–metal bond. A wider search can still find lower ones. A sputtered or ALD film isn't made so, and its structure may differ.", "known_errors": "In six cells of different compositions, r²SCAN's search for the ionised vacancy went on with more starts at every O, about 65% more hops and a longer anneal at 1,000 K, which lowered the lowest site in two, by 0.05 and 0.15 eV (2 and 10% of the long-range barrier). None of those cells was of lowered density. A minimum that is nearer to several relaxed films than to the first takes the greatest of their gains, which may be too much. At the search's own sites every method takes r²SCAN's gain, which the lowest has in about a third of the cells. Some of a site's depth in a hybrid may be a gain of the film's that r²SCAN lacks. The remaining tests were of defects at single sites in such films. Forms in five compositions were relaxed again in cells eight times as large, in r²SCAN at the lower cutoff and with no new search. Some bare vacancies then gave their electrons to the band, and fell by 0.4 to 1.5 eV (30% of r²SCAN's gap or more), so the small cell can hold forms that a film wouldn't. They were all three neutral ones whose filled level lay within 0.3 eV of the conduction edge, three of 13 from there to 0.7, and seven of nine at +1 within 0.6, but none of 13 deeper forms. With electrons kept at the defect, 39 levels moved by 0.05 eV (root mean square; 4% of that gap), and 81 formation energies by 0.06, but 20 others, in which more than five atoms move over 0.5 Å, by 0.18 (15%). At the same structures, 16 r²SCAN levels differed in VASP by 0.04 eV, and 40 formation energies by 0.07 (root mean squares; 3 and 5% of the gap). From each method's conduction edge, 29 levels lay on average 0.57 eV higher in r²SCAN than in the RPA with G₀W₀'s edge, and 0.40 higher in HSE06 (19 and 14% of G₀W₀'s gap). DD-PBE0's and HISS's differed from the RPA's by 2 and 5% of it (root mean squares), though their gaps are 17% wider.", "lab_check": "We found no measured thermodynamic level or formation energy of this defect in an amorphous film, so those and their trends with composition are unchecked. In crystalline ZnO, each method makes the vacancy deep, with no stable +1 charge, as is observed. Its filled level's depth there was 32% (1.0 eV) less than its absorption peak's energy in HSE06, which misses our bar of 0.8 eV, and 9 to 11% less in DD-PBE0 and HISS. With no bar set, 53 neutral vacancies' filled levels in amorphous InGaZnO₄ were compared with the mean optical depths of states in two sorts of transistor, which were put down to vacancies only by comparison with DFT. On average HSE06's were 17 and 31% too shallow, DD-PBE0's 36 and 13% too deep, and HISS's within 15%. HSE06's gap of amorphous InGaZnO₄ is 21% under measured ones, and DD-PBE0's and HISS's are 8 to 9% over.", "cell": {"name": "cell 5", "atoms": "Ga60 Zn12 O102", "side_Å": 12.83, "film's_density_g/cm³": 5.2, "defects_per_cm³": "5e+20"}, "table_in_r²SCAN": {"columns": "the O that was taken out and its metals; after a plain relaxation, the O whose place is vacant, the furthest move of an atom in Å and the energy; and the energy of the lowest minimum that was found with the first O's place vacant. Energies are in eV, over the table's lowest.", "rows": ["72 Ga3 72 1.1 2.57 2.43", "73 Ga2 73 0.6 0.96 0.10", "74 Ga2Zn 172 2.0 1.25 0.95", "75 Ga3 75 1.3 2.50 2.50", "76 Ga3 76 1.0 1.84 1.84", "77 Ga2 77 1.4 1.45 1.45", "78 Ga3 78 1.0 2.25 1.68", "79 Ga3 79 1.0 1.41 1.41", "80 Ga3 80 1.5 0.86 0.77", "81 Ga3 81 0.9 0.87 0.63", "82 Ga2Zn 139 1.4 0.24 0.00", "83 Ga3 83 1.3 1.59 0.68", "84 Ga3 84 1.4 2.05 2.05", "85 Ga3Zn 85 1.4 2.71 2.51", "86 Ga3 86 1.1 0.36 0.19", "87 Ga3 87 0.7 3.80 2.62", "88 Ga3 88 1.6 1.49 0.78", "89 Ga3Zn 89 0.9 1.60 1.29", "90 Ga3 90 1.4 1.70 1.65", "91 Ga3 91 1.0 1.79 1.79", "92 Ga3 92 1.0 2.50 2.31", "93 Ga3 94 1.8 1.38 0.97", "94 Ga4 94 1.1 0.36 0.12", "95 Ga3 95 1.1 2.50 2.50", "96 Ga3 96 1.2 2.59 2.59", "97 Ga2Zn 97 1.1 1.68 1.07", "98 Ga2Zn 98 1.0 3.52 3.52", "99 Ga2Zn 99 1.3 1.70 1.60", "100 Ga3Zn 100 0.6 1.65 1.46", "101 Ga2Zn 101 1.1 0.51 0.04", "102 Ga3 102 1.1 1.75 1.47", "103 Ga3 102 2.4 1.77 none", "104 Ga3 104 1.1 1.17 1.15", "105 Ga2Zn2 105 0.6 1.99 1.99", "106 Ga3 94 1.8 0.85 0.39", "107 Ga2Zn 107 0.9 2.51 1.93", "108 Ga3 108 1.1 2.79 2.78", "109 Ga3 109 0.9 2.61 1.47", "110 Ga3 110 1.3 2.78 1.21", "111 Ga3 111 1.0 2.04 2.04", "112 Ga3 112 0.7 2.44 2.00", "113 Ga2Zn 113 1.0 2.41 2.41", "114 Ga3 114 0.6 2.38 2.38", "115 Ga3 73 1.8 1.97 1.41", "116 Ga2Zn2 116 0.6 0.91 0.51", "117 Ga3 117 0.9 2.39 2.05", "118 GaZn2 118 1.4 1.15 0.39", "119 Ga3 119 1.2 1.50 1.50", "120 Ga2Zn 73 1.4 1.44 1.64", "121 Ga2Zn 121 1.3 2.70 2.70", "122 Ga3 148 2.6 1.16 2.59", "123 Ga2Zn 123 1.2 2.61 2.49", "124 Ga2Zn 124 0.9 2.60 2.05", "125 Ga3Zn 125 1.2 0.69 0.49", "126 Ga3 126 1.3 2.26 2.26", "127 Ga3 127 1.1 3.08 3.06", "128 Ga2Zn 128 1.2 2.25 2.10", "129 Ga3 129 1.0 3.65 3.65", "130 Ga3 130 0.4 3.50 2.74", "131 Ga2Zn 131 1.0 1.22 1.22", "132 Ga3Zn 132 1.2 1.12 1.12", "133 Ga2Zn 133 1.0 1.24 1.24", "134 Ga3 134 0.7 3.32 2.59", "135 Ga2Zn 135 0.7 1.32 0.93", "136 Ga2Zn 136 1.2 3.20 3.20", "137 Ga2Zn 137 0.8 3.69 3.69", "138 GaZn2 138 0.9 2.14 0.58", "139 Ga3 139 1.0 1.37 0.07", "140 Ga4 140 0.6 1.43 0.92", "141 Ga2Zn 141 0.8 3.84 3.84", "142 Ga3 142 1.0 1.55 1.55", "143 Ga2Zn 143 1.1 1.37 1.37", "144 Ga2Zn 81 2.6 0.89 none", "145 Ga3 125 2.2 0.69 1.68", "146 Ga2Zn 146 1.3 1.28 0.84", "147 Ga2Zn 94 2.2 0.69 1.78", "148 Ga4 148 0.6 1.42 0.76", "149 Ga3 149 1.2 2.72 2.72", "150 Ga2Zn 150 1.3 1.45 1.45", "151 Ga3 151 1.0 2.14 1.48", "152 Ga2Zn 152 1.0 2.08 1.67", "153 Ga3 153 1.1 2.59 2.59", "154 Ga2Zn 125 2.6 0.69 1.41", "155 Ga3 155 1.0 2.45 2.45", "156 GaZn2 156 1.0 2.06 2.06", "157 Ga2Zn 157 1.0 2.02 2.02", "158 Ga3 158 1.0 2.10 1.69", "159 Ga2Zn 159 1.2 1.87 1.87", "160 Ga2Zn 160 1.0 1.79 1.79", "161 Ga2Zn 161 1.0 2.82 2.80", "163 Ga3 163 1.1 3.36 3.36", "164 Ga3 164 1.4 1.05 0.81", "165 GaZn2 165 0.7 2.21 2.21", "166 Ga3 77 1.9 1.45 3.61", "167 Ga2Zn 167 1.0 2.09 1.73", "168 Ga2Zn 168 1.2 1.83 1.83", "169 Ga2Zn 169 1.3 2.50 2.50", "170 Ga3Zn 170 1.5 1.80 1.71", "171 Ga3 94 2.0 0.85 none", "172 Ga3 172 1.0 1.11 0.93", "173 Ga3 173 1.3 0.83 0.83"], "after_a_plain_relaxation": {"mean_eV": 1.89, "standard_deviation_eV": 0.83, "mean_by_metals_eV": {"Ga4": "1.07 at 3 sites", "Ga3Zn": "1.60 at 6 sites", "GaZn2": "1.89 at 4 sites", "Ga2Zn": "1.92 at 33 sites", "Ga3": "1.99 at 51 sites"}}}, "O_whose_plain_relaxation_failed_or_spanned_the_cell": {"Ga3": 1}, "cell's_gap_eV": {"r²SCAN": 2.24, "HSE06": 3.39, "DD-PBE0": 4.71, "HISS": 4.43, "HSE06, relaxed": 3.41}, "lowest_at_charge_+2": [{"site": "O 82 (Ga2Zn)", "its_metals_in_the_perfect_film_(and_how_many_O_each_has)": "Ga at 1.84 Å (4 O), Ga at 1.92 Å (5 O), Zn at 1.94 Å (4 O)", "film's_change": {"furthest_move": "Zn by 1.47 Å", "move_over_0.5_Å": "2 Zn, 5 Ga and 3 O", "bonds_broken": "8 Ga–O and 2 Zn–O", "bonds_made": "5 Ga–O and 4 Zn–O"}, "atoms_within_3.5_Å_xyz": "O -0.38 -0.26 -1.31; Zn -1.92 -0.70 0.08; Ga -0.37 1.51 -1.85; O -2.03 0.72 1.57; Ga 0.57 -1.35 -2.48; O -2.04 1.92 -1.11; Ga -1.88 2.32 0.72; O 1.03 2.60 -1.35; O 3.07 -0.07 0.71; O 1.56 -2.41 1.32; Ga 2.68 -1.71 0.02; O 2.23 -1.63 -1.75; O -0.23 3.28 0.88", "formation_energy_eV": {"r²SCAN": 3.1, "HSE06": 3.39, "DD-PBE0": 4.5, "HISS": 4.28, "HSE06, relaxed": 3.44}}, {"site": "O 101 (Ga2Zn)", "its_metals_in_the_perfect_film_(and_how_many_O_each_has)": "Ga at 1.84 Å (4 O), Ga at 1.86 Å (5 O), Zn at 1.96 Å (4 O)", "film's_change": {"furthest_move": "Zn by 1.50 Å", "move_over_0.5_Å": "4 Zn, 8 O and 5 Ga", "bonds_broken": "3 Ga–O and 4 Zn–O", "bonds_made": "5 Ga–O and 3 Zn–O"}, "atoms_within_3.5_Å_xyz": "O -0.45 1.37 0.97; Ga 1.34 1.11 0.67; O 1.91 -0.48 -0.03; Ga -1.86 0.40 1.95; O 0.27 -1.71 -2.27; Ga 2.02 -1.50 -1.62; O -2.67 -1.06 1.04; O -0.21 1.53 -2.66; O 1.79 2.45 -0.62; Ga -1.54 2.71 0.17; O -0.92 -1.04 2.87; Zn -0.56 -0.28 -3.29; O 2.40 0.97 2.15; O -2.95 -0.07 -1.65; O -0.22 -3.21 1.06; Ga 1.61 1.77 -2.41; O -2.88 1.68 0.88", "formation_energy_eV": {"r²SCAN": 3.15, "HSE06": 3.45, "DD-PBE0": 4.56, "HISS": 4.36, "HSE06, relaxed": 3.5}}], "lowest_at_charge_0,_from_218_starts": [{"site": "O 77 (Ga2)", "trapped_electrons": {"of_the_highest_filled_level": "Ga with 3 O has 16% (and gains 0.63 e), Ga with 3 O has 16% (and gains 0.57 e)", "closest_of_those_metals": "Ga–Ga at 2.41 Å, against 3.05 in the perfect film"}, "film's_change": {"furthest_move": "O by 0.52 Å", "move_over_0.5_Å": "1 O", "bonds_broken": "1 Ga–O and 1 Zn–O", "bonds_made": "2 Ga–O"}, "atoms_within_3.5_Å_xyz": "Ga -0.45 1.38 -0.43; Ga -0.82 -0.97 -0.82; O -0.34 2.12 1.35; O 2.36 1.32 0.56; O 0.17 -1.48 -2.39; O -1.22 -2.59 0.03; O 0.78 2.41 -1.46; O -2.04 2.05 -1.20; Ga 1.40 2.01 1.96; O -2.72 -0.90 -1.29; O 1.38 -3.14 -0.60", "formation_energy_eV": {"r²SCAN": 2.71, "HSE06": 2.55, "DD-PBE0": 2.65, "HISS": 2.89, "HSE06, relaxed": 2.56}}, {"site": "O 77 (Ga2)", "trapped_electrons": {"of_the_highest_filled_level": "Ga with 3 O has 16% (and gains 0.63 e), Ga with 3 O has 15% (and gains 0.57 e)", "closest_of_those_metals": "Ga–Ga at 2.42 Å, against 3.05 in the perfect film"}, "film's_change": {"furthest_move": "Ga by 0.33 Å"}, "atoms_within_3.5_Å_xyz": "Ga -0.45 1.38 -0.38; Ga -0.81 -0.97 -0.81; O -0.34 2.11 1.40; O 2.38 1.32 0.59; O 0.18 -1.47 -2.38; O -1.21 -2.60 0.03; O 0.79 2.41 -1.43; O -2.01 2.05 -1.19; O -2.71 -0.89 -1.29; Ga 1.41 2.04 1.99; O 1.40 -3.15 -0.59", "formation_energy_eV": {"r²SCAN": 2.74, "HSE06": 2.61, "DD-PBE0": 2.71, "HISS": 2.96, "HSE06, relaxed": 2.61}}], "level_(+2/0)_from_the_conduction_edge_eV": {"r²SCAN": -0.19, "HSE06": -0.42, "DD-PBE0": -0.92, "HISS": -0.7, "HSE06, relaxed": -0.44}, "methods_agree_on_its_sign": true, "notes": ["In the search, the defect was undone at 58 minima of charge +2, and gains of up to 0.84 eV were added back at 67 of all 619.", "Of the minima that the fit picked, 2 were passed over for a likely gain of the film's, which wasn't added back."], "run_times": ["rough r²SCAN relaxations of a search, in our DFT code, 101 runs (173 to 174 atoms): 95 to 3,907 s each on 4 vCPUs (AMD EPYC, Intel Xeon).", "relaxations with a learned potential, and not DFT, 2 runs (173 atoms): 101 to 114 s each on one shared H100.", "anneals by molecular dynamics, and relaxations with a learned potential, and not DFT, 2 runs (173 atoms): 128 to 458 s each on one shared H100.", "r²SCAN single points at the search's sites, with the search for lower states, in our DFT code, 7 runs (173 atoms): 54 to 108 s each on one H100.", "rough r²SCAN relaxations of a search, in our DFT code, 28 runs (173 atoms): 24 to 59 s each on one H100.", "r²SCAN relaxation and single point, in our DFT code, 10 runs (173 atoms): 12 to 22 s each on one H100.", "single points in HSE06, DD-PBE0, HISS, with the search for lower states, in our DFT code, 25 runs (173 to 174 atoms): 36 to 67 s each on one H100.", "HSE06 relaxation and single point, in our DFT code, 11 runs (173 to 174 atoms): 20 to 33 s each on one H100.", "r²SCAN relaxation and single point, in our DFT code (174 atoms): 148 s on 8 vCPUs (AMD EPYC).", "single points in r²SCAN, HSE06, DD-PBE0, HISS, with the search for lower states, in our DFT code (174 atoms): 126 s on one H100.", "single points in HSE06, with the search for lower states, in our DFT code (174 atoms): 47 s on one H100.", "the whole cell's rough r²SCAN force constants, by finite differences, in our DFT code, 21 runs (173 atoms): 110 to 156 s each on one H100.", "r²SCAN saddle search and single point, in our DFT code, 8 runs (173 atoms): 13 to 23 s each on one H100.", "HSE06 saddle search and single point, in our DFT code, 13 runs (173 atoms): 23 to 59 s each on one H100.", "the molecule O₂ in each method, in our DFT code (2 atoms): 44 s on one H200.", "r²SCAN saddle search and single point, in our DFT code, 6 runs (173 atoms): 202 to 662 s each on 8 vCPUs (AMD EPYC, Intel Xeon)."]}